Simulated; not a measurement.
{"formula": "Rb5ICl4", "space_group": "C2/m", "property": "relaxed structure and formation energy", "method": {"name": "r²SCAN+rVV10", "program": "dft"}, "notes": ["A learned potential took the relaxation's first steps, and DFT finished it. No distortion of lower symmetry was looked for, except any that an order of spins or orbitals brings, so the crystal may be unstable against one.", "The values with spin–orbit coupling rest on a further run, with no atom moved. All the others leave it out.", "The hull is built from a list of measured and predicted phases of these elements, in the same method. Most of those were relaxed by a learned potential and then loosely by DFT, which in a few left the potential's cell as it was.", "A label such as Rb1 counts that element's sites, in the structure's order.", "The formation energy is relative to bcc Rb, solid I₂ and Cl₂ molecules.", "Our list of phases has no other structure of this formula, so none was compared.", "The gap of a halide in r²SCAN+rVV10 is typically 25 to 35% too narrow, by our tests.", "With spin–orbit coupling a gap in r²SCAN+rVV10 is usually too narrow, so it needn't be nearer the real one than the gap without."], "values": {"formation_energy_eV_per_atom": -2.15, "energy_above_hull_meV_per_atom": 18, "cohesive_energy_eV_per_atom": 3.24, "band_gap_eV": 4.43, "gap_is_direct": true, "least_direct_gap_eV": 4.43, "density_g_per_cm3": 3.08, "volume_Å3_per_atom": 37.53, "magnetic_order": "none", "formation_energy_with_spin_orbit_eV_per_atom": -2.147, "band_gap_with_spin_orbit_eV": 4.25, "least_direct_gap_with_spin_orbit_eV": 4.25, "dimensions_of_bonding": 3, "is_polar": false, "nearest_neighbours_Å": {"Rb–Cl": 3.25, "Rb–I": 3.51}, "neighbours": {"Rb1": "6 Cl (4 at 3.30 and 2 at 3.32 Å) [RbCl₆ octahedron]", "Rb2": "5 Cl (1 at 3.25, 2 at 3.31 and 2 at 3.33 Å) and 1 I at 3.51 Å [RbCl₅I octahedron, angles 87 to 95°]", "Rb3": "4 Cl (2 at 3.25, 1 at 3.33 and 1 at 3.40 Å) and 2 I at 3.56 Å [RbCl₄I₂ octahedron, angles 84 to 96°]", "I": "6 Rb (2 at 3.51 and 4 at 3.56 Å)", "Cl1": "6 Rb at 3.25 to 3.40 Å", "Cl2": "6 Rb (1 at 3.25, 2 at 3.30 and 3 at 3.33 Å)"}, "lowest_mixture_of_other_formulas": [{"formula": "RbCl", "space_group": "Pm-3m", "share_of_atoms": 0.8, "formation_energy_eV_per_atom": -2.282, "structure_is_from": "the Materials Project"}, {"formula": "RbI", "space_group": "Fm-3m", "share_of_atoms": 0.2, "formation_energy_eV_per_atom": -1.71, "structure_is_from": "the Materials Project"}], "energy_above_that_mixture_meV_per_atom": 18}, "structure": {"cell": {"a": 15.664, "b": 4.738, "c": 11.604, "beta": 119.38}, "sites": [["Rb", "2a", 0, 0, 0], ["Rb", "4i", 0.2053, 0, 0.8178], ["Rb", "4i", 0.3868, 0, 0.6108], ["I", "2c", 0, 0, 0.5], ["Cl", "4i", 0.2044, 0, 0.291], ["Cl", "4i", 0.4055, 0, 0.1015]], "relaxed_in": "r²SCAN+rVV10", "before_relaxation": {"source": "a calculated one from the Alexandria database", "space_group": "C2/m", "cell": {"a": 16.104, "b": 4.835, "c": 11.938, "beta": 119.49}, "sites": [["Rb", "2a", 0, 0, 0], ["Rb", "4i", 0.2056, 0, 0.815], ["Rb", "4i", 0.3898, 0, 0.6125], ["I", "2c", 0, 0, 0.5], ["Cl", "4i", 0.2017, 0, 0.2921], ["Cl", "4i", 0.403, 0, 0.0986]]}}, "notes_on_the_results": {"notes": ["The RbCl in the mixture lies 5 meV per atom below its usual form, which is in space group Fm-3m (COD 9009736).", "The relaxed crystal is itself among the listed phases, one from Alexandria.", "No moments survive from a start with parallel spins.", "The band gap is direct, at Γ."], "on_the_method": {"known_error": "On compounds with a large volume per atom in our tests, it missed measured formation enthalpies by 0.06 eV per atom and volumes by 1.7% on average. Its competing phases and elements may have used any of our builds. Put on one zero, their energies agreed within 0.13 meV per atom in nine of ten, but about one magnetic run in fifty ended in another state."}}, "run_times": {"relaxation_and_ground_state": ["The learned potential PET-MAD, first guess at the structure, which DFT may not use (10 atoms): 11 s on 4 vCPUs (AMD EPYC).", "r²SCAN+rVV10 single point, 2 runs (10 atoms): 7 s (24 k-points) and 28 s (30 k-points, spin-polarised) on 4 vCPUs (Intel Xeon).", "r²SCAN+rVV10 relaxation, 2 runs (10 atoms): 9 s (30 k-points, 5 steps) and 9 s (108 k-points, 2 steps) on 16 vCPUs (Intel Xeon).", "r²SCAN+rVV10 single point with band energies (10 atoms, 30 k-points, bands at 63 k-points): 11 s on 16 vCPUs (Intel Xeon).", "r²SCAN+rVV10 single point with band energies (10 atoms, 30 k-points, bands at 5 k-points): 10 s on 4 vCPUs (Intel Xeon).", "r²SCAN+rVV10+SOC single point with band energies, 2 runs (10 atoms, 24 k-points): 15 s (bands at 10 k-points) and 15 s (with a search for the band edges over many further k-points) on 16 vCPUs (Intel Xeon).", "Together these used 19 vCPU-minutes."]}}